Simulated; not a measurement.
{"formula": "ZnO", "crystal": "ZnO", "space_group": "P6_3mc", "property": "how much a point defect lowers the lattice thermal conductivity", "of": {"defect": "Cu between the atoms", "charge": 2, "unpaired_electrons": 1, "masses_amu": {"Cu": 63.5}, "1e20_per_cm3_as_percent_of_the_atoms": 0.12}, "series": ["Defects between the atoms in ZnO, at a charge of +2, as scatterers of heat", "Cu between the atoms in ZnO, at each charge, as a scatterer of heat", "Cu between the atoms in different crystals, at a charge of +2, as a scatterer of heat"], "method": {"programs": "VASP 6.6.1 for the forces, phono3py 4.13 for three-phonon scattering and the Boltzmann equation, FourPhonon 1.3 for four-phonon scattering, and our own scripts for the sum over the three lowest branches, isotope scattering (by Tamura's formula), relaxations, force constants and T-matrix", "steps": ["The defect's spin and starting structure were taken from a separate search of ours in VASP, among several structures. By that search's energies in r²SCAN, set against HSE06's band edges, this is its stable charge for Fermi levels from 0 to 0.5 eV above the valence-band top, in a gap of 2.54 eV.", "It was relaxed in r²SCAN in supercells of 72 and 192 sites, and from r²SCAN's structure in HSE06 and in PBEsol in 72, each at that method's own lattice constants, in a uniform background charge, with its spin held. Since one k-point can distort a defect in the small supercell, r²SCAN relaxed it there with 3 symmetric ones, and the force that one alone then leaves was taken out of the other two methods' relaxations. Its distances and stretching constants are given for the large supercell in r²SCAN, and for the small one in the other two. ", "In each of those, force constants were calculated for the guest and its first neighbours, and for any far-moved or spin-bearing atoms and their neighbours, by moves of ±0.02 Å, with symmetry used for equivalent atoms. In r²SCAN's small supercell that was done for the nearest 13 atoms, out to about the second neighbours, and every method takes the outer ones' part from there. HSE06 and PBEsol take the change from the small supercell to the large one from r²SCAN. Further out, to about 9 Å, the change in the force constants comes from the defect's strain and the pure crystal's third-order constants.", "Each phonon's rate of scattering is the T-matrix's, which holds to all orders for one defect in an endless crystal (after Mingo and others, 2010). It's averaged over the defect's orientations, multiplied by the concentration, and added to the phonon's other rates. A rate that is given for a frequency is a weighted mean over the phonons within about 12% of it, each scaled to it as the fourth power (or within about 20% and as the square, for the pure crystal's). So near a sharp resonance it can be far from the rate at that very frequency. Mass and bonds interfere, so their separate parts don't add up to the whole. A resonance here is a frequency at which one scattering channel's phase shift rises through an odd multiple of π/2, where that channel scatters as strongly as it can. It may be sharp or very broad, and is counted only if the shift goes on by at least 0.1π before it falls back. The shifts are found with the crystal's spectrum smoothed over about 0.2% of its highest frequency, so a resonance that needs a sharper feature of that spectrum, such as a flat band's edge, isn't counted. In 200 tests on coarser grids of frequencies and wavevectors, 96% gave the same result within 3%. In the others the lowest resonance moved by up to 60%, or was found on only one grid.", "The pure crystal was relaxed in each method, at 0 K and with no thermal expansion. HSE06's was relaxed in r²SCAN with the hybrid's change in the forces and stress added, as found in a supercell of 72 atoms.", "Its harmonic force constants come from moving each atom by ±0.02 Å, in r²SCAN in a supercell of 192 atoms. HSE06's and PBEsol's are those, plus the method's own difference from r²SCAN in 72 atoms. Each supercell has one k-point, away from Γ, and a cutoff of 420 eV. The dipoles' long-range part has VASP's Born charges in PBEsol, and the electronic permittivity in r²SCAN from our DFT code. It's multiplied by 1.09 in HSE06 and 0.88 in PBEsol, as fitted to their distant force constants.", "Its third- and fourth-order constants were fitted to the forces in small, randomly shaken supercells, in r²SCAN and in PBEsol. HSE06 has no fit of its own. It takes r²SCAN's, with the third order multiplied by 0.94, the ratio of the two methods' cubic forces in one shaken supercell.", "The conductivity is the lattice's alone, with three-phonon, four-phonon and natural isotope scattering, and is a mean over directions unless one is named. Relaxation times were summed over a mesh of 10,625 wavevectors, except in the three lowest branches, which our own script summed over 6,000 distinct ones that crowd towards Γ. There the three- and four-phonon rates are interpolated, with the three-phonon ones near Γ calculated on meshes two and four times as fine. For longer waves than were calculated, both are taken to fall as the square of the frequency. What the full solution of the Boltzmann equation adds to the relaxation times' result was taken from a mesh of 2,025 wavevectors, and the tunnelling between branches was added."], "known_error": "This method missed our pass mark against measurements at 300 K. For 11 impurities that give few free carriers, r²SCAN's added thermal resistivity is typically off by a factor of 1.6, either way, where the mark was 1.5. The worst three are off by 2.5 to 3, and the conductivity itself typically by 22%. Of 21 pairs of their samples that differ clearly, 15 are in the right order. A twelfth impurity gave no result. No oxide or interstitial is in that check. It's much worse for dopants that give free carriers. For five in Si, 3C-SiC and GaN, the measured added resistivity is typically four times r²SCAN's, and can be far more, probably because the carriers' own scattering is left out. So these values aren't those of a crystal with that many free carriers. The change in the force constants is cut off beyond the nearest atoms, in every method alike. Against r²SCAN's own forces for a frozen sound wave, on ten dopants, that put the bonds' part of the scattering off by about 10% in the middle of the acoustic band, and by a typical factor of 1.5 (2.7 at worst) at the lowest frequencies tested, either way. Against published calculations of 12 defects, r²SCAN's added resistivity is within 40% for nine. For three shallow dopants it's about two to four times smaller than theirs, which we haven't explained."}, "results": {"r²SCAN": {"mean_conductivity_at_300_K_without_free_carriers_W_per_m_K": {"pure": 45.6, "1e17 per cm³": 45.4, "1e18 per cm³": 43.8, "1e19 per cm³": 36.0, "1e20 per cm³": 16.8, "1e21 per cm³": 3.87}, "defects_per_cm3_that_lower_it_by": {"a tenth": 3.4e+18, "half": 5.2e+19}, "with_1e20_defects_per_cm3": {"fall_at_300_K_percent": 63, "added_thermal_resistivity_at_300_K_m_K_per_kW": 37, "conductivity_at_300_K_with_part_of_the_scattering_W_per_m_K": {"the change of the bonds alone, as if the guest had no mass": 16.7}, "other_conductivities_W_per_m_K": {"across c, at 300 K": {"pure": 44.1, "with_defects": 15.5}, "along c, at 300 K": {"pure": 48.6, "with_defects": 19.6}, "at 200 K": {"pure": 77.9, "with_defects": 20.1}, "at 400 K": {"pure": 31.5, "with_defects": 14.2}, "at 600 K": {"pure": 18.9, "with_defects": 10.7}, "with boundaries that limit free paths to 20 nm, at 300 K": {"pure": 11.0, "with_defects": 7.81}, "with boundaries that limit free paths to 100 nm, at 300 K": {"pure": 22.2, "with_defects": 11.9}, "with boundaries that limit free paths to 1000 nm, at 300 K": {"pure": 36.3, "with_defects": 14.8}}, "below_which_half_of_the_heat_is_carried_by_relaxation_times_at_300_K": {"frequency_THz": {"pure": 2.4}, "free_path_nm": {"pure": 98}}, "mean_scattering_rates_of_phonons_at_300_K_per_ns": {"1.5 THz": {"in_the_pure_crystal": 14}, "2 THz": {"in_the_pure_crystal": 22}, "3 THz": {"in_the_pure_crystal": 72}, "4 THz": {"in_the_pure_crystal": 120}}}, "lowest_resonance": {"frequency_THz": 0.76}, "the_guest's_neighbours": [{"to": "1 O", "distance_Å": 1.98, "stretching_constant_eV_per_Å2": 5.3}, {"to": "2 O", "distance_Å": 2.08, "stretching_constant_eV_per_Å2": 2.9}, {"to": "1 O", "distance_Å": 2.12, "stretching_constant_eV_per_Å2": 1.3}, {"to": "2 Zn", "distance_Å": 2.38, "stretching_constant_eV_per_Å2": 5.6}, {"to": "1 Zn", "distance_Å": 2.41, "stretching_constant_eV_per_Å2": 5.1}, {"to": "2 O", "distance_Å": 2.45, "stretching_constant_eV_per_Å2": 0.3}, {"to": "1 Zn", "distance_Å": 2.61, "stretching_constant_eV_per_Å2": 2.9}], "principal_stiffnesses_against_moving_that_atom_alone_eV_per_Å2": {"Cu": [7.8, 11.7, 12.2]}}, "HSE06": {"no_result": "Set in the endless crystal, the defect's force constants in HSE06 leave one distortion unstable, though the supercell showed no clear instability. So it lies too near an instability for harmonic scattering rates."}, "PBEsol": {"no_result": "Relaxed in PBEsol, in the small supercell, its highest filled level lies only 0.09 eV below the lowest empty one of that spin. Its vibrations would then mix those levels, which force constants don't describe."}}, "structure": {"host": {"cell_in_Å": {"r²SCAN": {"a": 3.241, "c": 5.22}, "HSE06": {"a": 3.255, "c": 5.244}, "PBEsol": {"a": 3.236, "c": 5.225}}, "sites_in_r²SCAN": [["Zn", "2b", 0.3333, 0.6667, -0.0003], ["O", "2b", 0.3333, 0.6667, 0.3793]], "starting_structure": "a measured one from the Crystallography Open Database"}, "the_guest's_place_in_r²SCAN_as_fractions_of_the_cell": [0.024, 0.012, 0.179], "nearby_atoms_in_r²SCAN_in_Å_from_the_guest_with_x_along_a_and_y_in_the_plane_of_a_and_b": [["Cu", 0.0, 0.0, 0.0], ["O", -1.51, -0.87, 0.95], ["O", -0.07, 1.83, 1.0], ["O", 1.55, -0.97, 1.0], ["O", 1.39, 0.8, -1.39], ["Zn", -0.17, 2.11, -1.11], ["Zn", 1.74, -1.2, -1.11], ["Zn", -1.84, -1.06, -1.14], ["O", -1.68, 0.89, -1.54], ["O", -0.07, -1.9, -1.54], ["Zn", 1.64, 0.95, 1.79], ["Zn", -1.76, 1.01, 1.78], ["Zn", -0.01, -2.03, 1.78]]}, "notes": {"on all the methods": ["These values are for this defect alone, spread at random, with no clusters or precipitates. The higher concentrations may be far more than the crystal can dissolve.", "A charged defect comes with free carriers or with other defects that balance its charge, and their own scattering is left out, as is any heat that carriers conduct. For a shallow dopant, the free carriers can scatter more than the dopant does.", "The charge's pull on the ions is included only within the supercell. In 16 tests in r²SCAN, carrying it on to 11 Å by Coulomb's law typically raised the added resistivity by about 10% (from −4 to +21%), so it's probably a little low here, unless other charges screen that pull. The rates at the lowest frequencies typically rose by half, and at most nearly threefold, while some others fell. In 56 more tests it moved the lowest resonance by over 10% in about a tenth, and at most by a factor of two.", "Scattering by the defect's spin, or by its hopping between equivalent distortions, is left out.", "Spin–orbit coupling is left out.", "In r²SCAN, the added resistivity at 1e20 per cm³ changes by 2.8% without the finest mesh of wavevectors, by relaxation times, and by 2% if the second neighbours' own force constants come from the strain alone.", "The pure crystal's own force constants and scattering rates were calculated once beforehand, in 715 core-hours, which the runs below leave out.", "VASP prints its BRMIX warning once in a charged cell's first, rough run, since that starts from neutral atoms' density. That one is harmless."], "on r²SCAN": ["Its highest filled level lies only 0.20 eV below the lowest empty one of that spin. The force constants are sensitive to that gap, and phonons may also scatter by exciting the electrons, which is left out.", "Left free, it lost some of the symmetry of r²SCAN's structure in the small supercell, but gained only 2 meV by that. The single k-point lacks that symmetry too and is the likely cause, so it was relaxed again with the symmetry held, and that is the structure used."]}, "run_times": ["r²SCAN relaxation in VASP, 14 runs (73 to 193 atoms): 1,319 to 17,283 s each on 32 vCPUs (AMD EPYC, Intel Xeon).", "r²SCAN relaxation in VASP (73 atoms): 1,837 s on 16 vCPUs (AMD EPYC).", "r²SCAN force constants in VASP, 9 runs (73 atoms): 1,481 to 3,359 s each on 16 vCPUs (AMD EPYC, Intel Xeon).", "the change in the force constants, and the supercell's stability, 6 runs: 1 to 3 s each on 4 vCPUs (AMD EPYC, Intel Xeon).", "r²SCAN force constants in VASP, 8 runs (193 atoms): 5,737 to 14,618 s each on 32 vCPUs (AMD EPYC, Intel Xeon).", "the T-matrix, and the Boltzmann equation in phono3py: 224 s on 16 vCPUs (AMD EPYC).", "the scattering's phase shifts, for any resonances: 61 s on 16 vCPUs (Intel Xeon).", "HSE06 relaxation in VASP, 5 runs (73 atoms): 1,128 to 3,112 s each on 32 vCPUs (AMD EPYC).", "HSE06 single point, with the orbitals' phases, in VASP (73 atoms): 887 s on 32 vCPUs (AMD EPYC).", "HSE06 force constants in VASP, 8 runs (73 atoms): 3,673 to 4,999 s each on 32 vCPUs (AMD EPYC, Intel Xeon).", "the T-matrix, and the Boltzmann equation in phono3py, with no result: 20 s on 16 vCPUs (AMD EPYC).", "PBEsol relaxation in VASP, 3 runs (73 atoms): 618 to 1,749 s each on 16 vCPUs (Intel Xeon)."]}